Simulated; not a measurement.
{"formula": "Ca4PdPt", "space_group": "C2/c", "property": "plasma frequency and Fermi velocity", "method": {"name": "r²SCAN", "program": "The DFT code and BoltzTraP2 26.3.1", "known_error": "In our tests on 28 metals, its plasma frequencies missed the measured ones by 13% in the median and were mostly too high, most of all in the magnets Fe and FeSn, at 1.7 and 2.6 times the measured."}, "notes": ["BoltzTraP2 interpolated the bands from 3807 irreducible k-points. The sums over the Fermi surface are at 300 K, without spin–orbit coupling. The plasma frequency is Drude's, unscreened. All electrons are taken to have one mean free path λ, which isn't calculated. Correlations that make electrons heavier are left out."], "values": {"plasma_frequency_eV": 2.0, "rms_fermi_velocity_1e5_m_per_s": 2.99, "resistivity_times_mean_free_path_1e-16_ohm_m2": 41.6, "lowest_plasma_frequency_eV": 1.82, "highest_plasma_frequency_eV": 2.28, "resistivity_times_mean_free_path_along_best_axis_1e-16_ohm_m2": 33.3, "resistivity_times_mean_free_path_along_worst_axis_1e-16_ohm_m2": 50.2}, "structure": {"cell": {"a": 8.424, "b": 12.334, "c": 6.743, "beta": 106.42}, "sites": [["Ca", "8f", 0.0957, 0.1816, 0.0324], ["Ca", "8f", 0.1855, 0.4353, 0.4542], ["Pd", "4e", 0, 1.001, 0.25], ["Pt", "4e", 0, 0.6309, 0.25]], "relaxed_in": "r²SCAN", "starting_structure": "a calculated one from the Alexandria database"}, "ground_state": {"method": "r²SCAN", "program": "dft", "energy_above_hull_meV_per_atom": 72, "magnetic_order": "none"}, "notes_on_the_results": {"notes": ["The plasma frequency is 2.28 eV at 2° from c, 1.87 at 2° from the normal to the bc plane and 1.82 along b, with a root mean square of 2.00. On their own k-mesh, these sums have 0.48 states per eV and atom at the Fermi level.", "The resistivity times λ is 33.3 × 10⁻¹⁶ Ω m² along c, 45.3 normal to the bc plane and 50.2 along b, with a harmonic mean of 41.6."]}, "run_times": {"this_property": ["r²SCAN single point with band energies, 13 runs (12 atoms, 150 k-points): from 20 s (bands at 75 k-points) to 54 s (bands at 685 k-points) on 16 vCPUs, summing to 8.3 min.", "BoltzTraP2, band interpolation and Boltzmann transport, 4 runs (12 atoms): from 2 s (6 bands, 75 irreducible k-points) to 8 s (7 bands, 1,370 irreducible k-points) on 4 vCPUs (AMD EPYC), summing to 15 s.", "BoltzTraP2, band interpolation and Boltzmann transport (12 atoms, 7 bands, 3,807 irreducible k-points): 33 s on 32 vCPUs (Intel Xeon).", "Together these used 2.5 vCPU-hours."]}}